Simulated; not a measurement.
{"formula": "K2Cd(SeO3)2", "space_group": "R-3m", "property": "point defect", "of": {"defect": "Tb on Cd's site"}, "method": {"name": "r²SCAN supercell at one k-point, searched from several starting structures in PBEsol, relaxed in VASP, given its energies by single points in our DFT code, corrected for its size, and set against HSE06's band edges, with the 4f electrons of Tb held in the core, as many as Tb³⁺ has", "program": "VASP 6.6.1 for the supercells' structures, with our DFT code for their energies, our DFT code for the band edges and the permittivity, and pydefect 0.10.1 for the correction", "known_error": "This sort of defect wasn't checked systematically, but donors' levels deeper than 0.1 eV were 0.4 eV from measured ones on average, and anion vacancies' 0.6 eV; any level at which the 4f shell of Tb gains or loses an electron is missing, and so is any charge that needs one; formation energies were 0.5 eV off for Schottky and Frenkel pairs, nearly all in halides, and a like calculation of neutral oxygen vacancies was 0.8 eV off. All those tests but the oxygen vacancies' had VASP's energies for the supercells, and not our DFT code's. The cells weren't relaxed again in our DFT code, which would usually change the energies only slightly. A capture's relaxation and emission peak are more sensitive to that."}, "notes": ["Charges from +1 to −1 were calculated, in a supercell of 66 atoms whose images lie 10.7 Å apart. There, at one mean-value k-point, away from Γ, VASP relaxed eleven defect structures with PBEsol, and then, with r²SCAN, the best at each charge that the defect held. A relaxation stops, often at its first step in the second functional, once it is predicted to gain under 4 meV more in the first or 8 meV in the second, and that gain is counted. One that runs out of steps may have up to 50 meV left. The size correction (after Kumagai and Oba) uses a static permittivity of 5.0 to 10.4 by axis.", "The competing phases have Tb only as trivalent, so a real phase with another valence could raise the defect's least cost.", "The 4f electrons of Tb are held in the core, so any band edge, level or trapping that they would bring is left out.", "This Tb has its usual valence at a charge of +1, so at −1 the last electrons may be trapped on the host's atoms beside it. Only the nearest neighbours are listed, so longer bonds may be left out. HSE06 often makes so wide a gap too narrow, by a few tenths of an eV or, in the widest, by over 2 eV, so levels may lie further from one edge or both than is given, and one just inside the true gap may be missed. The edges' error also passes into the formation energies of charged states, and of those with a shallow or localised carrier.", "The remaining notes are on the crystal's structure and ground state.", "The gap in r²SCAN is typically 20 to 30% too narrow, by our tests."], "values": {"host_band_gap_eV": 5.47, "stable_charges": [1, -1], "transition_levels": [{"charges": "+1/-1", "above_valence_band_eV": 4.22, "below_conduction_band_eV": 1.25}], "formation_energy_with_fermi_level_at_valence_band_top_eV": {"+1": -1.88, "0": 2.72, "-1": 6.56}, "formation_energy_with_fermi_level_in_mid_gap_eV": 0.85, "growth_for_these_energies": {"favours_the_defect": "most", "chemical_potentials_from_elements_at_0_K_eV": {"Tb": -7.49, "Cd": -1.16}, "in_equilibrium_with": ["solid K₂SeO₃ (structure by analogy)", "solid CdSe from the Materials Project", "solid Tb₂O₃ from the Materials Project", "solid KTb(SeO₃)₂ (structure by analogy)"]}, "capture_of_a_carrier": {"charge_before": -1, "captures": "hole", "zero_phonon_line_eV": 3.84, "relaxation_energy_eV": 1.29, "mean_phonon_energy_meV": 44, "huang_rhys_factor": null, "classical_barrier_to_nonradiative_capture_eV": null, "emission_peak_if_radiative_eV": 2.55, "emission_width_at_300_K_eV": 0.68}}, "structure": {"cell": {"a": 5.699, "c": 18.914}, "sites": [["K", "6c", 0, 0, 0.196], ["Cd", "3a", 0, 0, 0], ["Se", "6c", 0, 0, 0.3762], ["O", "18h", 0.1561, 0.8439, 0.5861]], "relaxed_in": "r²SCAN", "starting_structure": "a measured one from the Crystallography Open Database"}, "ground_state": {"method": "r²SCAN", "program": "our DFT code", "energy_above_hull_meV_per_atom": 0, "magnetic_order": "none"}, "notes_on_the_results": {"notes": ["Aligned by the mean electrostatic potential, HSE06's valence-band top lies 0.63 eV below r²SCAN's, and its conduction-band bottom 0.37 eV above r²SCAN's, whose gap is 4.46 eV with the supercell's settings. Unless it is said below, a deep level stays put while those edges move, so its depth changes by that edge's shift.", "The formation energies and levels are from single points in our DFT code with r²SCAN, at the same k-point, on the structures that VASP relaxed: the perfect cell's and the defect's at charges of +1, 0 and −1. The elements' energies are our DFT code's too, as the chemical potentials are. The structures, the spins, the orbitals that decide which states count and the relaxation that follows a capture are VASP's. So are r²SCAN's own gap and band edges above, and the energy by which the perfect crystal traps a carrier, which therefore compares only roughly with the energies here. Our DFT code holds the 4f electrons of Tb in the core too, with an f projector that was set by agreement with VASP.", "The level (+1/−1) takes more than one electron at once (negative U), and there the charge 0 lies 0.38 eV higher.", "At a charge of +1, it has 6 O at 2.27 Å, where Cd had 6 O at 2.32 Å. At a charge of −1, it has 6 O at 2.17 to 2.46 Å, where Cd had 6 O at 2.32 Å, and lies 0.4 Å off the site, and 2 O atoms have moved 1.0 Å off their sites.", "At a charge of −1 the defect can capture a hole from the valence-band top, which frees 3.84 eV. The atoms then move, by 5.3 amu^½ Å in mass-weighted distance, and give 1.29 eV to phonons, so the emission peaks at 2.55 eV. Of that relaxation, 0.35 eV is the correction for the cell's size, mostly for the ions' polarisation beyond it. The motion and its forces are only those within the cell. By the forces that set off that motion, the phonons' mean energy is 44 meV. That makes the band 0.56 eV wide at half its height in the cold, and 0.68 eV at 300 K. The classical barrier to capture and the Huang–Rhys factor are too sensitive to the small forces that were left on the initial structure to be given. Any error in HSE06's gap passes into these energies. This capture is at the level (0/−1), 3.84 eV above the valence-band top and 1.63 eV below the conduction-band bottom. That isn't among the levels above, since the state at a charge of 0 misses being stable by 0.38 eV where it comes nearest. In that state, with one unpaired electron and 87% of the atoms' spin on one Se and two O, it has 6 O at 2.21 to 2.34 Å, where Cd had 6 O at 2.32 Å. Stiff modes rule the phonons' mean energy, so a Huang–Rhys factor made from it would be a lower bound. This isn't the light of a transition within Tb's own d or f shells, which wasn't calculated. The hole is taken from its band's edge, though by this method it first traps itself in this crystal, by 0.87 eV, which would lower the zero-phonon line by as much. In our tests in GaN, this method's emission peaks were 0.15 to 0.9 eV too low.", "O₂ is taken as no richer than at 1000 K and 1 bar, and all else is at 0 K. With the Fermi level less than 1.88 eV above the valence-band top its energy is below zero, so it would form until it had pushed the Fermi level back."]}, "run_times": {"this_property": ["Our DFT code, r²SCAN single point (11 atoms, 4×4×4 k-mesh): 6 s on 4 vCPUs (Intel Xeon).", "Our DFT code, HSE06 single point with band energies (11 atoms, 36 k-points, bands at 3 k-points): 32 s on 16 vCPUs (Intel Xeon).", "Our DFT code, r²SCAN single point with band energies (11 atoms, 100 k-points, bands at 4 k-points): 9 s on 4 vCPUs (Intel Xeon).", "Our DFT code, r²SCAN DFPT Γ-point phonons, permittivity and Born charges with their ground state (11 atoms, 4×4×4 k-mesh, further k-points of its own for the field's response): 27 s on 16 vCPUs (Intel Xeon).", "pydefect, finite-size charge corrections, 11 runs: 2 to 3 s each on 4 vCPUs, summing to 24 s.", "Our DFT code, r²SCAN single point, 3 runs (66 atoms, 1 k-point): from 11 s (charged cell) to 18 s (spin-polarised) on 16 vCPUs (Intel Xeon), summing to 42 s.", "Our DFT code, r²SCAN single point (66 atoms, 1 k-point): 49 s on 4 vCPUs (Intel Xeon).", "Its runs, timed or not, include those on the perfect crystal, and any on an element, but not those behind its hull of competing phases."]}}